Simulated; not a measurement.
{"formula": "ZrNi5", "space_group": "F-43m", "property": "sound speeds, the Debye temperature, and rough estimates of the thermal conductivity", "method": {"name": "Christoffel's equation for sound, starting from the crystal as relaxed in vdW-DF3-opt2", "program": "VASP 6.6.1", "run_in": "vdW-DF3-opt2", "by_quantity": ["Debye temperature, longitudinal speed of sound, transverse speed of sound: vdW-DF3-opt2, from the elastic constants"], "in_general": "The elastic constants, from strained cells in the ground state's own method, give the speeds and the Debye temperature. Cahill's model gives the conductivity of a glass, and Slack's formula a rough one for the crystal, with no scattering calculated and the anharmonicity guessed from Poisson's ratio. In our test on 51 measured crystals, with r²SCAN's elastic constants, Slack's was typically off by a factor of 2.6, either way. The ground state's own program gives the stresses. Our own scripts fit the elastic constants to them, and apply the published formulas."}, "structure": {"cell": {"a": 6.653}, "sites": [["Zr", "4a", 0, 0, 0], ["Ni", "4c", 0.25, 0.25, 0.25], ["Ni", "16e", 0.624, 0.624, 0.624]], "relaxed_in": "vdW-DF3-opt2", "starting_structure": "a calculated one from the Materials Project"}, "values": {"longitudinal_sound_speed_of_a_polycrystal_in_km/s": 6.05, "shear_sound_speed_of_a_polycrystal_in_km/s": 3.23, "Debye_mean_of_the_sound_speeds_in_km/s": 3.61, "highest_sound_speed_in_any_direction_in_km/s": 6.14, "lowest_sound_speed_in_any_direction_in_km/s": 3.06, "acoustic_impedance_of_a_polycrystal_in_MRayl": 52.5, "Debye_temperature_from_the_elastic_constants_in_K": 465, "least_lattice_thermal_conductivity_at_300_K_by_Cahill's_model_in_W/(m_K)": 1.11, "lattice_thermal_conductivity_at_300_K_by_Slack's_formula_in_W/(m_K)": null}, "notes_on_the_results": {"notes": ["Sound, from the elastic constants by VASP's vdW-DF3-opt2: in a polycrystal 6.05 km/s lengthwise and 3.23 in shear, from a bulk modulus of 197 GPa, a shear modulus of 90.5 GPa and a density of 8.68 g/cm³. Its acoustic impedance is 52.5 MRayl.", "The three waves' speeds in km/s are 5.93, 3.35 and 3.35 along a. Over all directions they range from 3.06 to 6.14.", "Debye temperature: 465 K, from a mean speed of 3.61 km/s, which is over the single crystal's directions and weights the slowest waves most.", "Cahill's model gives 1.11 W/(m K) at 300 K for the conductivity that its lattice would have as a glass, which is roughly the least that it could have.", "In vdW-DF3-opt2 it is a metal, whose electrons carry and scatter heat, so Slack's estimate is left out."]}, "run_times": {"this_calculation": ["The learned potential PET-OMat, finite-difference Hessian to precondition DFT's relaxation, 2 runs (6 atoms): 10 to 11 s each on 4 vCPUs (Intel Xeon).", "VASP, vdW-DF3-opt2 relaxation in a fixed cell for the elastic constants, 2 runs (6 atoms, 15×15×15 k-mesh, 3 steps): 17 to 20 min each on 16 vCPUs.", "Together these used 9.8 vCPU-hours."]}}